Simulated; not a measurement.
{"formula": "Ba7HfN6", "space_group": "Pbcn", "property": "Bader charges", "method": {"name": "r²SCAN, with Bader's analysis of the density", "program": "our DFT code", "known_error": "In our tests on over 100 crystals, our DFT code's and VASP's mean charges of an element differed by 0.01 e in the median, and by about 0.3 e at most, in perchlorates, where our DFT code's match a calculation with all the electrons."}, "notes": ["A Bader charge is not an oxidation state: in a salt it's usually smaller, and in an alloy it also counts how the atoms share the space.", "Our own script averages the atoms' charges, and gives any maximum of the density on a bond between two like atoms of a non-metal or metalloid to those atoms.", "The values leave out spin–orbit coupling.", "The remaining notes are on the crystal's structure and ground state.", "The gap in r²SCAN is typically 20 to 30% too narrow, by our tests."], "structure": {"cell": {"a": 12.412, "b": 7.116, "c": 14.729}, "sites": [["Ba", "4c", 0, 0.0562, 0.25], ["Ba", "8d", 0.0194, 0.2428, 0.5246], ["Ba", "8d", 0.2149, 0.3933, 0.1174], ["Ba", "8d", 0.2446, 0.2272, 0.3709], ["Hf", "4c", 0, 0.5633, 0.25], ["N", "8d", 0.0411, 0.3912, 0.3573], ["N", "8d", 0.1255, 0.2576, 0.7124], ["N", "8d", 0.1669, 0.0655, 0.993]], "relaxed_in": "r²SCAN", "starting_structure": "a calculated one from the Materials Project"}, "values": {"mean_charges_e": {"Ba": 1.27, "Hf": 2.12, "N": -1.84}, "mean_basin_volumes_Å3": {"Ba": 27.0, "Hf": 13.1, "N": 20.5}}, "ground_state": {"method": "r²SCAN", "program": "our DFT code", "energy_above_hull_meV_per_atom": 33, "magnetic_order": "none"}, "run_times": {"this_property": ["Our DFT code, r²SCAN single point with Bader charges (56 atoms, 36 k-points): 31 s on 16 vCPUs (AMD EPYC)."]}}